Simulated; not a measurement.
{"formula": "Ag4Zn5Al2", "space_group": "P2/m", "property": "relaxed structure and formation energy", "method": {"name": "r²SCAN", "program": "dft", "known_error": "On alloys and other crystals with few anions or none in our tests, it missed measured formation enthalpies by 0.05 eV per atom and volumes by 1.5% on average. Its competing phases and elements may have used any of our builds. Put on one zero, their energies agreed within 0.13 meV per atom in nine of ten, but about one magnetic run in fifty ended in another state."}, "notes": ["A learned potential took the relaxation's first steps, and DFT finished it. No distortion of lower symmetry was looked for, except any that an order of spins or orbitals brings, so the crystal may be unstable against one.", "The hull is built from a list of measured and predicted phases of these elements, in the same method. Most of those were relaxed by a learned potential and then loosely by DFT, which in a few left the potential's cell as it was.", "In our tests the cohesive energies of 22 transition metals missed by 0.4 eV per atom on average, and a compound carries its elements' errors in proportion.", "The states at the Fermi level are averaged over about 0.1 eV.", "A label such as Ag1 counts that element's sites, in the structure's order.", "The formation energy is relative to fcc Ag, hcp Zn and fcc Al.", "Our list of phases has no other structure of this formula, so none was compared."], "structure": {"cell": {"a": 6.749, "b": 2.872, "c": 9.033, "beta": 93.99}, "sites": [["Ag", "2m", 0.214, 0, 0.5513], ["Ag", "2m", 0.3373, 0, 0.1074], ["Zn", "1b", 0, 0.5, 0], ["Zn", "2n", 0.0531, 0.5, 0.2889], ["Zn", "2n", 0.2962, 0.5, 0.8415], ["Al", "2n", 0.4387, 0.5, 0.3567]], "relaxed_in": "r²SCAN", "before_relaxation": {"source": "a calculated one from the Alexandria database", "space_group": "P2/m", "cell": {"a": 6.826, "b": 2.928, "c": 9.113, "beta": 94.12}, "sites": [["Ag", "2m", 0.2151, 0, 0.5516], ["Ag", "2m", 0.3378, 0, 0.1088], ["Zn", "1b", 0, 0.5, 0], ["Zn", "2n", 0.053, 0.5, 0.2911], ["Zn", "2n", 0.2981, 0.5, 0.842], ["Al", "2n", 0.4389, 0.5, 0.358]]}}, "values": {"formation_energy_eV_per_atom": 0.025, "energy_above_hull_meV_per_atom": 70, "cohesive_energy_eV_per_atom": 2.34, "band_gap_eV": 0.0, "states_at_fermi_level_per_eV_per_atom": 0.22, "unenhanced_sommerfeld_coefficient_mJ_per_K2_per_mol_of_atoms": 0.53, "density_g_per_cm3": 7.72, "volume_Å3_per_atom": 15.88, "magnetic_order": "none", "dimensions_of_bonding": 3, "is_polar": false, "nearest_neighbours_Å": {"Zn–Zn": 2.54, "Zn–Al": 2.62, "Ag–Al": 2.72, "Ag–Zn": 2.78}, "neighbours": {"Ag1": "6 Zn (2 at 2.78, 2 at 2.92 and 2 at 3.01 Å), 4 Al (2 at 2.80 and 2 at 2.82 Å) and 3 Ag (2 at 2.87 and 1 at 2.97 Å)", "Ag2": "2 Al at 2.72 Å, 8 Zn at 2.80 to 2.98 Å and 3 Ag (2 at 2.87 and 1 at 3.03 Å)", "Zn1": "6 Zn (2 at 2.54, 2 at 2.61 and 2 at 2.87 Å) and 4 Ag at 2.81 Å", "Zn2": "4 Zn (1 at 2.56, 1 at 2.61 and 2 at 2.87 Å), 1 Al at 2.63 Å and 6 Ag (2 at 2.78, 2 at 2.92 and 2 at 2.98 Å)", "Zn3": "4 Zn (1 at 2.54, 1 at 2.56 and 2 at 2.87 Å), 1 Al at 2.62 Å and 6 Ag (2 at 2.80, 2 at 2.87 and 2 at 3.01 Å)", "Al": "2 Zn at 2.62 and 2.63 Å, 3 Al (1 at 2.66 and 2 at 2.87 Å) and 6 Ag (2 at 2.72, 2 at 2.80 and 2 at 2.82 Å)"}, "lowest_mixture_of_other_formulas": [{"formula": "AgZn2", "space_group": "Fd-3m", "share_of_atoms": 0.682, "formation_energy_eV_per_atom": -0.048, "structure_is_by_analogy": true}, {"formula": "AgAl", "space_group": "Pmmn", "share_of_atoms": 0.273, "formation_energy_eV_per_atom": -0.043, "structure_is_from": "Alexandria"}, {"formula": "Al", "share_of_atoms": 0.045}], "energy_above_that_mixture_meV_per_atom": 70}, "notes_on_the_results": {"notes": ["No lower state came from starting with parallel spins."]}, "run_times": {"relaxation_and_ground_state": ["The learned potential PET-MAD, first guess at the structure, which DFT may not use (11 atoms): 10 s on 4 vCPUs (Intel Xeon).", "r²SCAN single point, 2 runs (11 atoms): 14 s (180 k-points, light settings) and 16 s (48 k-points, spin-polarised) on 4 vCPUs (AMD EPYC).", "r²SCAN single point, 3 runs (11 atoms): from 6 s (180 k-points, spin-polarised, light settings) to 13 s (540 k-points) on 16 vCPUs (AMD EPYC), summing to 30 s.", "r²SCAN relaxation, 2 runs (11 atoms, 5 steps): 11 s (216 k-points) and 18 s (540 k-points) on 16 vCPUs.", "r²SCAN single point with band energies (11 atoms, 252 k-points, bands at 326 k-points): 14 s on 16 vCPUs (AMD EPYC).", "Together these used 22 vCPU-minutes."]}}